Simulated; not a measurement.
{"formula": "Ba3Ga2Ge4O14", "space_group": "P321", "property": "Bader charges", "method": {"name": "r²SCAN, with Bader's analysis of the density", "program": "our DFT code", "known_error": "In our tests on over 100 crystals, our DFT code's and VASP's mean charges of an element differed by 0.01 e in the median, and by about 0.3 e at most, in perchlorates, where our DFT code's match a calculation with all the electrons."}, "notes": ["Sites are numbered by element in the order of the structure's list, and are given only where an element's atoms differ by 0.05 e or more.", "A Bader charge is not an oxidation state: in a salt it's usually smaller, and in an alloy it also counts how the atoms share the space.", "Our own script averages the atoms' charges, and gives any maximum of the density on a bond between two like atoms of a non-metal or metalloid to those atoms.", "The remaining notes are on the crystal's structure and ground state.", "The gap in r²SCAN is typically 20 to 30% too narrow, by our tests."], "values": {"mean_charges_e": {"Ba": 1.64, "Ga": 1.89, "Ge": 2.5, "O": -1.34}, "charges_of_unlike_sites_e": {"Ge1": 2.57, "Ge2": 2.47, "O1": -1.37, "O2": -1.31, "O3": -1.35}, "mean_basin_volumes_Å3": {"Ba": 23.7, "Ga": 9.0, "Ge": 7.2, "O": 14.6}}, "structure": {"cell": {"a": 8.617, "c": 5.009}, "sites": [["Ba", "3e", 0.4278, 0, 0], ["Ga", "2d", "1/3", "2/3", 0.5015], ["Ge", "1a", 0, 0, 0], ["Ge", "3f", 0.7559, 0, 0.5], ["O", "2d", "1/3", "2/3", 0.8537], ["O", "6g", 0.0975, 0.2042, 0.7706], ["O", "6g", 0.1649, 0.7177, 0.3532]], "relaxed_in": "r²SCAN", "starting_structure": "a calculated one from the Open Quantum Materials Database"}, "ground_state": {"method": "r²SCAN", "program": "our DFT code", "energy_above_hull_meV_per_atom": 14, "magnetic_order": "none"}, "run_times": {"this_property": ["Our DFT code, r²SCAN single point with Bader charges (23 atoms, 180 k-points): 17 s on 16 vCPUs (AMD EPYC)."]}}